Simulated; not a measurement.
{"formula": "CaBiCuSe3", "space_group": "P2_1/m", "property": "relaxed structure and formation energy", "method": {"name": "r²SCAN+rVV10", "program": "dft", "known_error": "On compounds with a large volume per atom in our tests, it missed measured formation enthalpies by 0.06 eV per atom and volumes by 1.7% on average. Its competing phases and elements may have used one too. Put on one zero, their energies agreed within 0.13 meV per atom in nine of ten, but about one magnetic run in fifty ended in another state."}, "notes": ["A learned potential took the relaxation's first steps, and DFT finished it. No distortion of lower symmetry was looked for, except any that an order of spins or orbitals brings, so the crystal may be unstable against one.", "The values with spin–orbit coupling rest on a further run, with no atom moved. All the others leave it out. In our tests on four compounds of Pb, formation energies lay 0.12 eV per atom below measured enthalpies on average without the coupling, and 0.03 below with it.", "The hull is built from a list of measured and predicted phases of these elements, in the same method. Most of those were relaxed by a learned potential and then loosely by DFT, which in a few left the potential's cell as it was.", "In our tests the cohesive energies of 22 transition metals missed by 0.4 eV per atom on average, and a compound carries its elements' errors in proportion.", "Without spin–orbit coupling, which lowers free atoms of Tl, Pb, Bi and Po, the cohesive energy is too high.", "A label such as Se1 counts that element's sites, in the structure's order.", "Our list of phases has no other structure of this formula, so none was compared.", "Its two gaps alone don't show whether spin–orbit coupling has inverted the bands.", "r²SCAN+rVV10 puts Cu's and Ag's filled d levels too high, so such a compound's gap is typically 0.6 to 1.1 eV too narrow, and can close.", "With spin–orbit coupling a gap in r²SCAN+rVV10 is usually too narrow, unless the bands are inverted, so it needn't be nearer the real one than the gap without."], "values": {"formation_energy_eV_per_atom": -0.94, "energy_above_hull_meV_per_atom": 60, "cohesive_energy_eV_per_atom": 3.77, "band_gap_eV": 1.12, "gap_is_direct": false, "least_direct_gap_eV": 1.14, "density_g_per_cm3": 6.18, "volume_Å3_per_atom": 24.61, "magnetic_order": "none", "formation_energy_with_spin_orbit_eV_per_atom": -0.889, "band_gap_with_spin_orbit_eV": 0.43, "least_direct_gap_with_spin_orbit_eV": 0.45, "dimensions_of_bonding": 3, "is_polar": false, "nearest_neighbours_Å": {"Cu–Se": 2.47, "Bi–Se": 2.9, "Ca–Se": 3.02}, "neighbours": {"Ca": "7 Se (2 at 3.02, 4 at 3.03 and 1 at 3.24 Å) and 1 Cu at 3.21 Å", "Bi": "6 Se (1 at 2.90, 2 at 2.91 and 3 at 2.93 Å) [BiSe₆ octahedron, angles 86 to 95°]", "Cu": "4 Se (1 at 2.47, 2 at 2.52 and 1 at 2.57 Å) and 2 Cu at 2.58 Å [CuSe₄ tetrahedron, angles 98 to 118°]", "Se1": "1 Cu at 2.57 Å, 2 Bi at 2.91 Å and 3 Ca (2 at 3.03 and 1 at 3.24 Å)", "Se2": "3 Bi at 2.93 Å and 2 Ca at 3.03 Å", "Se3": "3 Cu (1 at 2.47 and 2 at 2.52 Å), 1 Bi at 2.90 Å and 2 Ca at 3.02 Å"}, "shortest_distances_of_other_pairs_Å": {"Bi–Cu": 3.49}, "lowest_mixture_of_other_formulas": [{"formula": "Bi2Se3", "space_group": "R-3m", "share_of_atoms": 0.417, "formation_energy_eV_per_atom": -0.439, "structure_is_from": "the Materials Project"}, {"formula": "CaSe", "space_group": "Fm-3m", "share_of_atoms": 0.333, "formation_energy_eV_per_atom": -2.337, "structure_is_from": "the Materials Project"}, {"formula": "Cu3Se2", "space_group": "P-42_1m", "share_of_atoms": 0.208, "formation_energy_eV_per_atom": -0.182, "structure_is_from": "the Materials Project"}, {"formula": "Cu", "share_of_atoms": 0.042}], "energy_above_that_mixture_meV_per_atom": 60}, "structure": {"cell": {"a": 8.472, "b": 4.018, "c": 8.852, "beta": 101.45}, "sites": [["Ca", "2e", 0.1722, 0.25, 0.2413], ["Bi", "2e", 0.6664, 0.25, 0.1666], ["Cu", "2e", 0.0737, 0.25, 0.5738], ["Se", "2e", 0.0946, 0.25, 0.8675], ["Se", "2e", 0.585, 0.25, 0.8296], ["Se", "2e", 0.7773, 0.25, 0.4981]], "relaxed_in": "r²SCAN+rVV10", "before_relaxation": {"source": "a calculated one from the Alexandria database", "space_group": "P2_1/m", "cell": {"a": 8.573, "b": 4.064, "c": 8.944, "beta": 100.82}, "sites": [["Ca", "2e", 0.1686, 0.25, 0.2423], ["Bi", "2e", 0.6652, 0.25, 0.1664], ["Cu", "2e", 0.074, 0.25, 0.5746], ["Se", "2e", 0.0966, 0.25, 0.8688], ["Se", "2e", 0.5874, 0.25, 0.8328], ["Se", "2e", 0.7781, 0.25, 0.4995]]}}, "notes_on_the_results": {"notes": ["Through its 7 Se, Ca shares faces with 2 Ca, edges with 2 Ca, 4 Bi and 3 Cu, and corners with 6 Bi and 3 Cu. Through its 6 Se, Bi shares edges with 4 Ca, 4 Bi and 2 Cu, and corners with 6 Ca and 1 Cu. Through its 4 Se, Cu shares edges with 3 Ca, 2 Bi and 2 Cu, and corners with 3 Ca, 1 Bi and 2 Cu (Cu–Se–Cu 106°).", "The formation energy is relative to fcc Ca, rhombohedral Bi, fcc Cu and trigonal Se.", "No moments survive from a start with parallel spins.", "The band gap is indirect, from the zone-boundary point k = (0, 0, 0.5) to a point near k = (0.5, 0, −0.28). The least direct gap lies at a point near k = (0.5, 0, −0.28). Here k is in the reciprocal axes of the conventional cell."]}, "run_times": {"relaxation_and_ground_state": ["The learned potential PET-MAD, first guess at the structure, which DFT may not use (12 atoms): 12 s on 4 vCPUs (AMD EPYC).", "r²SCAN+rVV10 single point, 2 runs (12 atoms): 11 s (24 k-points) and 21 s (36 k-points, spin-polarised) on 4 vCPUs (AMD EPYC).", "r²SCAN+rVV10 single point (12 atoms, 144 k-points): 10 s on 16 vCPUs (AMD EPYC).", "r²SCAN+rVV10 relaxation (12 atoms, 72 k-points, 6 steps): 14 s on 16 vCPUs (AMD EPYC).", "r²SCAN+rVV10 single point with band energies, 2 runs (12 atoms, 36 k-points): 10 s (bands at 44 k-points) and 14 s (bands at 93 k-points) on 16 vCPUs (AMD EPYC).", "r²SCAN+rVV10 single point with band energies (12 atoms, 36 k-points, bands at 11 k-points): 15 s on 4 vCPUs (AMD EPYC).", "r²SCAN+rVV10+SOC single point with band energies, 2 runs (12 atoms, 24 k-points): 15 s (bands at 13 k-points) and 17 s (with a search for the band edges over many further k-points) on 16 vCPUs (AMD EPYC).", "Together these used 25 vCPU-minutes."]}}